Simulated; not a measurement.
{"series": "On YF₃(010), SiL₄ hands one L to one Y atom, and leaves with one of the surface's halogen atoms", "what_changes": "the ligand L", "about": "These values are gathered from the members' own records, and the series may have further members that aren't given here. A pair of members is compared in the methods that have both. The methods disagree on it if two put it in opposite orders, each by more than any stated margin, and it's otherwise too close to tell if one is within that margin. Signs are counted likewise. A percentage is null where the mean size is within the margin. Agreement between methods doesn't show that they're right.", "quantities": [{"quantity": "the barrier from the lowest earlier minimum on the surface to the saddle, in eV", "methods_and_checks": ["A model of a step in thermal atomic layer etching. Materials and reagents are varied systematically, so this pair needn't be a known or workable etch. A star marks what is bound to the surface. Each gas is the one written molecule, though some would condense or form dimers, as those of Al and Ga do strongly. Plane-wave PAW DFT on slabs in the DFT code, with no zero-point terms. A learned potential proposed the structures, r²SCAN+rVV10 converged them, and any other method is a single point on those. This sort missed our check against the temperatures at which chlorosilanes begin to exchange Cl for F on fluoride powders, which tests only an order. Over 14 cases, the path's highest point over the free reagent in r²SCAN+rVV10 put 16 of 22 like pairs (73%) in the measured order, where the mark was 75% and chance gives 50%. No other reagent or sort of surface was tested. Si(CH₃)₄, which doesn't react, lay above SiCl₄ on 5 of the 5 fluorides that have both values, where the mark was 5 of 6. No single step's measured barrier was found. RPBE has no dispersion term, so can put a state that dispersion binds, as it does a large adsorbed molecule, far too high. The methods' agreement is therefore also counted without it. A search with twice the effort and another seed led DFT to a highest saddle or a product over 0.1 eV lower in 8 of 28 repeated cases (by up to 1.19 eV), and to another sort of outcome in 3. On bare oxides alone, it found a lower one in 4 of 7. "], "members": [{"member": "CH₃", "note": "F* + Si(CH₃)₄ → CH₃* + SiF(CH₃)₃. Si goes to a bridging F of the same Y atom.", "r²SCAN+rVV10": 2.25, "HSE06-D3(BJ)": 2.29, "rev-vdW-DF2": 2.26, "RPBE": 2.66, "ωB97M-V": 2.26}, {"member": "Cl", "note": "F* + SiCl₄ → Cl* + SiFCl₃. Si goes to a bridging F of the same Y atom.", "r²SCAN+rVV10": 0.76, "HSE06-D3(BJ)": 0.72, "rev-vdW-DF2": 0.8, "RPBE": 1.02, "ωB97M-V": 0.79}], "agreement": {"margin": 0.03, "all methods but RPBE": {"on_each_member's_sign": {"agree": 2, "disagree": 0}, "on_each_pair's_order": {"agree": 1, "disagree": 0}}, "all methods": {"on_each_member's_sign": {"agree": 2, "disagree": 0}, "on_each_pair's_order": {"agree": 1, "disagree": 0}}, "HSE06-D3(BJ) against r²SCAN+rVV10": {"on_each_member's_sign": {"agree": 2, "disagree": 0}, "on_each_pair's_order": {"agree": 1, "disagree": 0}, "mean_difference": 0.0, "mean_absolute_difference_as_percent_of_the_mean_size": 2.7, "mean_absolute_difference_in_changes_between_members_as_percent_of_their_mean_size": 5.4}, "rev-vdW-DF2 against r²SCAN+rVV10": {"on_each_member's_sign": {"agree": 2, "disagree": 0}, "on_each_pair's_order": {"agree": 1, "disagree": 0}, "mean_difference": 0.025, "mean_absolute_difference_as_percent_of_the_mean_size": 1.7, "mean_absolute_difference_in_changes_between_members_as_percent_of_their_mean_size": 2.0}, "ωB97M-V against r²SCAN+rVV10": {"on_each_member's_sign": {"agree": 2, "disagree": 0}, "on_each_pair's_order": {"agree": 1, "disagree": 0}, "mean_difference": 0.02, "mean_absolute_difference_as_percent_of_the_mean_size": 1.3, "mean_absolute_difference_in_changes_between_members_as_percent_of_their_mean_size": 1.3}, "RPBE against r²SCAN+rVV10": {"on_each_member's_sign": {"agree": 2, "disagree": 0}, "on_each_pair's_order": {"agree": 1, "disagree": 0}, "mean_difference": 0.335, "mean_absolute_difference_as_percent_of_the_mean_size": 22.3, "mean_absolute_difference_in_changes_between_members_as_percent_of_their_mean_size": 10.1}}}, {"quantity": "the largest rise on the whole way from the reactants to the products, any desorption included, in eV", "methods_and_checks": ["A model of a step in thermal atomic layer etching. Materials and reagents are varied systematically, so this pair needn't be a known or workable etch. A star marks what is bound to the surface. Each gas is the one written molecule, though some would condense or form dimers, as those of Al and Ga do strongly. Plane-wave PAW DFT on slabs in the DFT code, with no zero-point terms. A learned potential proposed the structures, r²SCAN+rVV10 converged them, and any other method is a single point on those. This sort missed our check against the temperatures at which chlorosilanes begin to exchange Cl for F on fluoride powders, which tests only an order. Over 14 cases, the path's highest point over the free reagent in r²SCAN+rVV10 put 16 of 22 like pairs (73%) in the measured order, where the mark was 75% and chance gives 50%. No other reagent or sort of surface was tested. Si(CH₃)₄, which doesn't react, lay above SiCl₄ on 5 of the 5 fluorides that have both values, where the mark was 5 of 6. No single step's measured barrier was found. RPBE has no dispersion term, so can put a state that dispersion binds, as it does a large adsorbed molecule, far too high. The methods' agreement is therefore also counted without it. A search with twice the effort and another seed led DFT to a highest saddle or a product over 0.1 eV lower in 8 of 28 repeated cases (by up to 1.19 eV), and to another sort of outcome in 3. On bare oxides alone, it found a lower one in 4 of 7. "], "members": [{"member": "CH₃", "note": "F* + Si(CH₃)₄ → CH₃* + SiF(CH₃)₃. Si goes to a bridging F of the same Y atom.", "r²SCAN+rVV10": 2.25, "HSE06-D3(BJ)": 2.29, "rev-vdW-DF2": 2.26, "RPBE": 3.12, "ωB97M-V": 2.26}, {"member": "Cl", "note": "F* + SiCl₄ → Cl* + SiFCl₃. Si goes to a bridging F of the same Y atom.", "r²SCAN+rVV10": 0.76, "HSE06-D3(BJ)": 0.72, "rev-vdW-DF2": 0.8, "RPBE": 1.4, "ωB97M-V": 0.79}], "agreement": {"margin": 0.03, "all methods but RPBE": {"on_each_member's_sign": {"agree": 2, "disagree": 0}, "on_each_pair's_order": {"agree": 1, "disagree": 0}}, "all methods": {"on_each_member's_sign": {"agree": 2, "disagree": 0}, "on_each_pair's_order": {"agree": 1, "disagree": 0}}, "HSE06-D3(BJ) against r²SCAN+rVV10": {"on_each_member's_sign": {"agree": 2, "disagree": 0}, "on_each_pair's_order": {"agree": 1, "disagree": 0}, "mean_difference": 0.0, "mean_absolute_difference_as_percent_of_the_mean_size": 2.7, "mean_absolute_difference_in_changes_between_members_as_percent_of_their_mean_size": 5.4}, "rev-vdW-DF2 against r²SCAN+rVV10": {"on_each_member's_sign": {"agree": 2, "disagree": 0}, "on_each_pair's_order": {"agree": 1, "disagree": 0}, "mean_difference": 0.025, "mean_absolute_difference_as_percent_of_the_mean_size": 1.7, "mean_absolute_difference_in_changes_between_members_as_percent_of_their_mean_size": 2.0}, "ωB97M-V against r²SCAN+rVV10": {"on_each_member's_sign": {"agree": 2, "disagree": 0}, "on_each_pair's_order": {"agree": 1, "disagree": 0}, "mean_difference": 0.02, "mean_absolute_difference_as_percent_of_the_mean_size": 1.3, "mean_absolute_difference_in_changes_between_members_as_percent_of_their_mean_size": 1.3}, "RPBE against r²SCAN+rVV10": {"on_each_member's_sign": {"agree": 2, "disagree": 0}, "on_each_pair's_order": {"agree": 1, "disagree": 0}, "mean_difference": 0.755, "mean_absolute_difference_as_percent_of_the_mean_size": 50.2, "mean_absolute_difference_in_changes_between_members_as_percent_of_their_mean_size": 15.4}}}, {"quantity": "the saddle's energy from the gas, in eV", "methods_and_checks": ["A model of a step in thermal atomic layer etching. Materials and reagents are varied systematically, so this pair needn't be a known or workable etch. A star marks what is bound to the surface. Each gas is the one written molecule, though some would condense or form dimers, as those of Al and Ga do strongly. Plane-wave PAW DFT on slabs in the DFT code, with no zero-point terms. A learned potential proposed the structures, r²SCAN+rVV10 converged them, and any other method is a single point on those. This sort missed our check against the temperatures at which chlorosilanes begin to exchange Cl for F on fluoride powders, which tests only an order. Over 14 cases, the path's highest point over the free reagent in r²SCAN+rVV10 put 16 of 22 like pairs (73%) in the measured order, where the mark was 75% and chance gives 50%. No other reagent or sort of surface was tested. Si(CH₃)₄, which doesn't react, lay above SiCl₄ on 5 of the 5 fluorides that have both values, where the mark was 5 of 6. No single step's measured barrier was found. RPBE has no dispersion term, so can put a state that dispersion binds, as it does a large adsorbed molecule, far too high. The methods' agreement is therefore also counted without it. A search with twice the effort and another seed led DFT to a highest saddle or a product over 0.1 eV lower in 8 of 28 repeated cases (by up to 1.19 eV), and to another sort of outcome in 3. On bare oxides alone, it found a lower one in 4 of 7. "], "members": [{"member": "CH₃", "note": "F* + Si(CH₃)₄ → CH₃* + SiF(CH₃)₃. Si goes to a bridging F of the same Y atom.", "r²SCAN+rVV10": 1.81, "HSE06-D3(BJ)": 1.8, "rev-vdW-DF2": 1.96, "RPBE": 3.12, "ωB97M-V": 1.81}, {"member": "Cl", "note": "F* + SiCl₄ → Cl* + SiFCl₃. Si goes to a bridging F of the same Y atom.", "r²SCAN+rVV10": 0.22, "HSE06-D3(BJ)": 0.12, "rev-vdW-DF2": 0.4, "RPBE": 1.4, "ωB97M-V": 0.24}], "agreement": {"margin": 0.03, "all methods but RPBE": {"on_each_member's_sign": {"agree": 2, "disagree": 0}, "on_each_pair's_order": {"agree": 1, "disagree": 0}}, "all methods": {"on_each_member's_sign": {"agree": 2, "disagree": 0}, "on_each_pair's_order": {"agree": 1, "disagree": 0}}, "HSE06-D3(BJ) against r²SCAN+rVV10": {"on_each_member's_sign": {"agree": 2, "disagree": 0}, "on_each_pair's_order": {"agree": 1, "disagree": 0}, "mean_difference": -0.055, "mean_absolute_difference_as_percent_of_the_mean_size": 5.4, "mean_absolute_difference_in_changes_between_members_as_percent_of_their_mean_size": 5.7}, "rev-vdW-DF2 against r²SCAN+rVV10": {"on_each_member's_sign": {"agree": 2, "disagree": 0}, "on_each_pair's_order": {"agree": 1, "disagree": 0}, "mean_difference": 0.165, "mean_absolute_difference_as_percent_of_the_mean_size": 16.3, "mean_absolute_difference_in_changes_between_members_as_percent_of_their_mean_size": 1.9}, "ωB97M-V against r²SCAN+rVV10": {"on_each_member's_sign": {"agree": 2, "disagree": 0}, "on_each_pair's_order": {"agree": 1, "disagree": 0}, "mean_difference": 0.01, "mean_absolute_difference_as_percent_of_the_mean_size": 1.0, "mean_absolute_difference_in_changes_between_members_as_percent_of_their_mean_size": 1.3}, "RPBE against r²SCAN+rVV10": {"on_each_member's_sign": {"agree": 2, "disagree": 0}, "on_each_pair's_order": {"agree": 1, "disagree": 0}, "mean_difference": 1.25, "mean_absolute_difference_as_percent_of_the_mean_size": 122.7, "mean_absolute_difference_in_changes_between_members_as_percent_of_their_mean_size": 8.2}}}, {"quantity": "the adsorption energy, in eV", "methods_and_checks": ["A model of a step in thermal atomic layer etching. Materials and reagents are varied systematically, so this pair needn't be a known or workable etch. A star marks what is bound to the surface. Each gas is the one written molecule, though some would condense or form dimers, as those of Al and Ga do strongly. Plane-wave PAW DFT on slabs in the DFT code, with no zero-point terms. A learned potential proposed the structures, r²SCAN+rVV10 converged them, and any other method is a single point on those. This sort missed our check against the temperatures at which chlorosilanes begin to exchange Cl for F on fluoride powders, which tests only an order. Over 14 cases, the path's highest point over the free reagent in r²SCAN+rVV10 put 16 of 22 like pairs (73%) in the measured order, where the mark was 75% and chance gives 50%. No other reagent or sort of surface was tested. Si(CH₃)₄, which doesn't react, lay above SiCl₄ on 5 of the 5 fluorides that have both values, where the mark was 5 of 6. No single step's measured barrier was found. RPBE has no dispersion term, so can put a state that dispersion binds, as it does a large adsorbed molecule, far too high. The methods' agreement is therefore also counted without it. A search with twice the effort and another seed led DFT to a highest saddle or a product over 0.1 eV lower in 8 of 28 repeated cases (by up to 1.19 eV), and to another sort of outcome in 3. On bare oxides alone, it found a lower one in 4 of 7. "], "members": [{"member": "CH₃", "note": "F* + Si(CH₃)₄ → CH₃* + SiF(CH₃)₃.", "r²SCAN+rVV10": -0.44, "HSE06-D3(BJ)": -0.48, "rev-vdW-DF2": -0.3, "RPBE": 0.46, "ωB97M-V": -0.45}, {"member": "Cl", "note": "F* + SiCl₄ → Cl* + SiFCl₃.", "r²SCAN+rVV10": -0.54, "HSE06-D3(BJ)": -0.6, "rev-vdW-DF2": -0.39, "RPBE": 0.39, "ωB97M-V": -0.55}], "agreement": {"margin": 0.03, "all methods but RPBE": {"on_each_member's_sign": {"agree": 2, "disagree": 0}, "on_each_pair's_order": {"agree": 1, "disagree": 0}}, "all methods": {"on_each_member's_sign": {"agree": 0, "disagree": 2}, "on_each_pair's_order": {"agree": 1, "disagree": 0}}, "HSE06-D3(BJ) against r²SCAN+rVV10": {"on_each_member's_sign": {"agree": 2, "disagree": 0}, "on_each_pair's_order": {"agree": 1, "disagree": 0}, "mean_difference": -0.05, "mean_absolute_difference_as_percent_of_the_mean_size": 10.2, "mean_absolute_difference_in_changes_between_members_as_percent_of_their_mean_size": 20.0}, "rev-vdW-DF2 against r²SCAN+rVV10": {"on_each_member's_sign": {"agree": 2, "disagree": 0}, "on_each_pair's_order": {"agree": 1, "disagree": 0}, "mean_difference": 0.145, "mean_absolute_difference_as_percent_of_the_mean_size": 29.6, "mean_absolute_difference_in_changes_between_members_as_percent_of_their_mean_size": 10.0}, "ωB97M-V against r²SCAN+rVV10": {"on_each_member's_sign": {"agree": 2, "disagree": 0}, "on_each_pair's_order": {"agree": 1, "disagree": 0}, "mean_difference": -0.01, "mean_absolute_difference_as_percent_of_the_mean_size": 2.0, "mean_absolute_difference_in_changes_between_members_as_percent_of_their_mean_size": 0.0}, "RPBE against r²SCAN+rVV10": {"on_each_member's_sign": {"agree": 0, "disagree": 2}, "on_each_pair's_order": {"agree": 1, "disagree": 0}, "mean_difference": 0.915, "mean_absolute_difference_as_percent_of_the_mean_size": 186.7, "mean_absolute_difference_in_changes_between_members_as_percent_of_their_mean_size": 30.0}}}, {"quantity": "the reaction energy, in eV", "methods_and_checks": ["A model of a step in thermal atomic layer etching. Materials and reagents are varied systematically, so this pair needn't be a known or workable etch. A star marks what is bound to the surface. Each gas is the one written molecule, though some would condense or form dimers, as those of Al and Ga do strongly. Plane-wave PAW DFT on slabs in the DFT code, with no zero-point terms. A learned potential proposed the structures, r²SCAN+rVV10 converged them, and any other method is a single point on those. This sort missed our check against the temperatures at which chlorosilanes begin to exchange Cl for F on fluoride powders, which tests only an order. Over 14 cases, the path's highest point over the free reagent in r²SCAN+rVV10 put 16 of 22 like pairs (73%) in the measured order, where the mark was 75% and chance gives 50%. No other reagent or sort of surface was tested. Si(CH₃)₄, which doesn't react, lay above SiCl₄ on 5 of the 5 fluorides that have both values, where the mark was 5 of 6. No single step's measured barrier was found. RPBE has no dispersion term, so can put a state that dispersion binds, as it does a large adsorbed molecule, far too high. The methods' agreement is therefore also counted without it. A search with twice the effort and another seed led DFT to a highest saddle or a product over 0.1 eV lower in 8 of 28 repeated cases (by up to 1.19 eV), and to another sort of outcome in 3. On bare oxides alone, it found a lower one in 4 of 7. "], "members": [{"member": "CH₃", "note": "F* + Si(CH₃)₄ → CH₃* + SiF(CH₃)₃.", "r²SCAN+rVV10": 1.27, "HSE06-D3(BJ)": 1.25, "rev-vdW-DF2": 1.28, "RPBE": 1.38, "ωB97M-V": 1.27}, {"member": "Cl", "note": "F* + SiCl₄ → Cl* + SiFCl₃.", "r²SCAN+rVV10": -0.42, "HSE06-D3(BJ)": -0.43, "rev-vdW-DF2": -0.32, "RPBE": -0.16, "ωB97M-V": -0.44}], "agreement": {"margin": 0.03, "all methods but RPBE": {"on_each_member's_sign": {"agree": 2, "disagree": 0}, "on_each_pair's_order": {"agree": 1, "disagree": 0}}, "all methods": {"on_each_member's_sign": {"agree": 2, "disagree": 0}, "on_each_pair's_order": {"agree": 1, "disagree": 0}}, "HSE06-D3(BJ) against r²SCAN+rVV10": {"on_each_member's_sign": {"agree": 2, "disagree": 0}, "on_each_pair's_order": {"agree": 1, "disagree": 0}, "mean_difference": -0.015, "mean_absolute_difference_as_percent_of_the_mean_size": 1.8, "mean_absolute_difference_in_changes_between_members_as_percent_of_their_mean_size": 0.6}, "rev-vdW-DF2 against r²SCAN+rVV10": {"on_each_member's_sign": {"agree": 2, "disagree": 0}, "on_each_pair's_order": {"agree": 1, "disagree": 0}, "mean_difference": 0.055, "mean_absolute_difference_as_percent_of_the_mean_size": 6.5, "mean_absolute_difference_in_changes_between_members_as_percent_of_their_mean_size": 5.3}, "ωB97M-V against r²SCAN+rVV10": {"on_each_member's_sign": {"agree": 2, "disagree": 0}, "on_each_pair's_order": {"agree": 1, "disagree": 0}, "mean_difference": -0.01, "mean_absolute_difference_as_percent_of_the_mean_size": 1.2, "mean_absolute_difference_in_changes_between_members_as_percent_of_their_mean_size": 1.2}, "RPBE against r²SCAN+rVV10": {"on_each_member's_sign": {"agree": 2, "disagree": 0}, "on_each_pair's_order": {"agree": 1, "disagree": 0}, "mean_difference": 0.185, "mean_absolute_difference_as_percent_of_the_mean_size": 21.9, "mean_absolute_difference_in_changes_between_members_as_percent_of_their_mean_size": 8.9}}}]}